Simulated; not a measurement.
{"formula": "MgMoO4·H2O", "space_group": "P-1", "property": "point defect", "of": {"defect": "Al on Mg's site"}, "method": {"name": "r²SCAN supercell at one k-point, searched from several starting structures in PBEsol, corrected for its size, and set against HSE06's band edges", "program": "VASP 6.6.1, with our DFT code for the band edges and the permittivity, our DFT code for the search for higher spins, and pydefect 0.10.1 for the correction"}, "notes": ["Charges from +1 to −1 were calculated, in a supercell of 90 atoms whose images lie 9.8 Å apart. There, at one mean-value k-point, away from Γ, VASP relaxed ten defect structures with PBEsol, and then, with r²SCAN, the best at each charge that the defect held. A relaxation stops, often at its first step in the second functional, once it is predicted to gain under 4 meV more in the first or 8 meV in the second, and that gain is counted. One that runs out of steps may have up to 50 meV left. The size correction (after Kumagai and Oba) uses a static permittivity of 5.4 to 7.4 by axis.", "Only the nearest neighbours are listed, so longer bonds may be left out. In such a compound of Mo, HSE06's gap may be too wide as well as too narrow, and the levels' depths err with it. The edges' error also passes into the formation energies of charged states, and of those with a shallow or localised carrier.", "The remaining notes are on the crystal's structure and ground state.", "In a wide-gap oxide of Ti, V, Nb, Ta, Mo or W, the gap in r²SCAN is typically 0 to 15% below the measured edge of absorption, by our tests."], "caution": "Some of these results are doubtful; see the notes after them.", "structure": {"cell": {"a": 5.656, "b": 5.832, "c": 6.889, "alpha": 100.8, "beta": 95.12, "gamma": 106.34}, "sites": [["Mg", "2i", 0.1405, 0.2092, 0.1937], ["Mo", "2i", 0.2449, 0.3787, 0.7489], ["O", "2i", 0.1202, 0.1386, 0.8758], ["O", "2i", 0.1428, 0.2687, 0.4944], ["O", "2i", 0.1425, 0.6342, 0.8303], ["O", "2i", 0.4085, 0.0295, 0.2173], ["O", "2i", 0.4243, 0.5292, 0.2066], ["H", "2i", 0.3691, 0.8525, 0.1895], ["H", "2i", 0.424, 0.9057, 0.8126]], "relaxed_in": "r²SCAN", "starting_structure": "a measured one from the Crystallography Open Database"}, "values": {"host_band_gap_eV": 5.69, "stable_charges": [1, 0], "further_charges_may_be_stable": true, "transition_levels": [{"charges": "+1/0", "above_valence_band_eV": 4.87, "below_conduction_band_eV": 0.82}], "formation_energy_with_fermi_level_at_valence_band_top_eV": {"+1": -2.84, "0": 2.03}, "formation_energy_with_fermi_level_in_mid_gap_eV": 0.01, "growth_for_these_energies": {"favours_the_defect": "most", "chemical_potentials_from_elements_at_0_K_eV": {"Al": -5.77, "Mg": -4.89}, "in_equilibrium_with": ["H₂ gas at 1000 K and 1 bar", "solid Mo₄O₁₁ from OQMD", "solid AlO(OH) from the Materials Project", "solid Al(OH)₃ from the Materials Project"]}, "unpaired_electrons": {"+1": 0, "0": 1}, "capture_of_a_carrier": {"charge_before": 0, "captures": "hole", "zero_phonon_line_eV": 4.87, "relaxation_energy_eV": 0.49, "mean_phonon_energy_meV": 106, "huang_rhys_factor": null, "classical_barrier_to_nonradiative_capture_eV": null, "emission_peak_if_radiative_eV": 4.38, "emission_width_at_300_K_eV": 0.55}}, "ground_state": {"method": "r²SCAN", "program": "our DFT code", "energy_above_hull_meV_per_atom": 0, "magnetic_order": "none"}, "notes_on_the_results": {"notes": ["Aligned by the mean electrostatic potential, HSE06's valence-band top lies 0.74 eV below r²SCAN's, and its conduction-band bottom 0.38 eV above r²SCAN's, whose gap is 4.57 eV with the supercell's settings. Unless it is said below, a deep level stays put while those edges move, so its depth changes by that edge's shift.", "It isn't clear whether one of its orbitals shifts with a band edge from r²SCAN to HSE06, which leaves its acceptor level (between 5.29 and 5.69 eV above the valence-band top) unsettled.", "At a charge of +1, it has 6 O at 1.88 to 1.97 Å, where Mg had 6 O at 2.03 to 2.14 Å. At a charge of 0, with one unpaired electron and 66% of the atoms' spin on three Mo, it has 6 O at 1.88 to 1.98 Å, where Mg had 6 O at 2.03 to 2.14 Å.", "Where a closed shell's last filled and first empty orbitals lay close in energy and were at least partly localised, our DFT code relaxed it in r²SCAN both without spin and as a triplet. For the charge of −1, where they lay 0.07 eV apart, the triplet was then relaxed in VASP too, and there it lies 0.64 eV lower than the closed shell once the spread carriers have moved with the band edges (0.26 eV lower before), and so takes its place. No state with opposed spins and no net moment was sought.", "At a charge of 0 the defect can capture a hole from the valence-band top, which frees 4.87 eV. The atoms then move, by 0.9 amu^½ Å in mass-weighted distance, and give 0.49 eV to phonons, so the emission peaks at 4.38 eV. Of that relaxation, 0.32 eV is the correction for the cell's size, mostly for the ions' polarisation beyond it. The motion and its forces are only those within the cell. By the forces that set off that motion, the phonons' mean energy is 106 meV. That makes the band 0.54 eV wide at half its height in the cold, and 0.55 eV at 300 K. The classical barrier to capture and the Huang–Rhys factor are too sensitive to the small forces that were left on the initial structure to be given. Any error in HSE06's gap passes into these energies. Stiff modes rule the phonons' mean energy, so a Huang–Rhys factor made from it would be a lower bound. The hole is taken from its band's edge, though by this method it first traps itself in this crystal, by 0.91 eV, which would lower the zero-phonon line by as much. In our tests in GaN, this method's emission peaks were 0.15 to 0.9 eV too low.", "At a charge of −1 the extra electrons spread widely from each of the search's usual starting structures that settled in PBEsol, whose conduction band lies too low. So four distorted starting structures were relaxed again at a k-point where that band lies 0.08 eV higher. None gave a settled structure with those electrons localised in the gap. The triplet at that charge comes from a separate test. A DX centre isn't ruled out.", "These further numbers aren't settled. A state at a charge of −1 isn't counted, since a carrier is too loosely held for this method to be trusted on its energy. If it is counted, then by r²SCAN's own states, at +1, 0 and −1, (0/−1) lies 0.02 eV below the conduction-band bottom. A carrier in a wide orbital is counted from its band edge there, and moves with it from r²SCAN to HSE06. The energy of so spread an electron depends on the cell. At its one k-point, the perfect crystal's lowest empty level lies 0.06 eV above the conduction-band bottom.", "H₂ and O₂ are taken as no richer than at 1000 K and 1 bar, and all else is at 0 K. With the Fermi level less than 2.84 eV above the valence-band top its energy is below zero, so it would form until it had pushed the Fermi level back."], "on_the_method": {"known_error": "Twenty donors' levels were 0.15 eV from measured ones on average, but the seven deeper than 0.1 eV were 0.4 off and the worst 1.4; formation energies were 0.5 eV off for Schottky and Frenkel pairs, nearly all in halides, and a like calculation of neutral oxygen vacancies was 0.8 eV off."}}, "run_times": {"this_property": ["Our DFT code, r²SCAN single point (18 atoms, 48 k-points): 9 s on 4 vCPUs (AMD EPYC).", "Our DFT code, HSE06 single point with band energies (18 atoms, 30 k-points, bands at 4 k-points): 66 s on 16 vCPUs (AMD EPYC).", "Our DFT code, r²SCAN single point with band energies (18 atoms, 100 k-points, bands at 4 k-points): 9 s on 16 vCPUs (AMD EPYC).", "Our DFT code, r²SCAN DFPT Γ-point phonons, permittivity and Born charges with their ground state (18 atoms, 48 k-points, further k-points of its own for the field's response): 34 s on 16 vCPUs (AMD EPYC).", "pydefect, finite-size charge corrections, 14 runs: 2 to 3 s each on 4 vCPUs, summing to 37 s.", "Our DFT code, r²SCAN relaxation of a supercell's atoms, to compare its spins, 2 runs (90 atoms, 1 k-point): 1.9 min (2 steps) and 9.2 min (spin-polarised, 9 steps) on 4 vCPUs (Intel Xeon).", "Its runs, timed or not, include those on the perfect crystal, and any on an element, but not those behind its hull of competing phases."]}}